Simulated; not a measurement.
{"formula": "TlMn2O4", "space_group": "C2/c", "property": "Bader charges", "method": {"name": "r²SCAN+U (U = 1.7 eV on Mn), with Bader's analysis of the density", "program": "our DFT code", "known_error": "In our tests on over 100 crystals, our DFT code's and VASP's mean charges of an element differed by 0.01 e in the median, and by about 0.3 e at most, in perchlorates, where our DFT code's match a calculation with all the electrons."}, "notes": ["Sites are numbered by element in the order of the structure's list, and are given only where an element's atoms differ by 0.05 e or more.", "A Bader charge is not an oxidation state: in a salt it's usually smaller, and in an alloy it also counts how the atoms share the space.", "Our own script averages the atoms' charges, and gives any maximum of the density on a bond between two like atoms of a non-metal or metalloid to those atoms.", "Electrons between the atoms, as in an electride, count as an atom's unless the density has a maximum there.", "The values leave out spin–orbit coupling.", "The remaining notes are on the crystal's structure and ground state.", "r²SCAN+U can choose the wrong magnetic order, or give one to a crystal that really has none."], "caution": "The crystal's structure or ground state is in some doubt; see the notes after the results.", "values": {"mean_charges_e": {"Tl": 1.42, "Mn": 1.71, "O": -1.21}, "charges_of_unlike_sites_e": {"Mn1": 1.61, "Mn2": 1.81}, "mean_basin_volumes_Å3": {"Tl": 19.5, "Mn": 8.8, "O": 13.0}}, "structure": {"cell": {"a": 8.646, "b": 8.816, "c": 6.291, "beta": 132.01}, "sites": [["Tl", "4e", 0, 0.388, 0.25], ["Mn", "4a", 0, 0, 0], ["Mn", "4c", 0.25, 0.25, 0], ["O", "8f", 0.0204, 0.241, 0.9907], ["O", "8f", 0.2221, 0.0295, 0.9611]], "relaxed_in": "r²SCAN+U (U = 1.7 eV on Mn)", "starting_structure": "a calculated one from the Alexandria database"}, "ground_state": {"method": "r²SCAN+U", "program": "our DFT code", "energy_above_hull_meV_per_atom": 84, "magnetic_order": "antiferromagnetic", "kind_of_order_is_decided_in_this_method": false}, "notes_on_the_results": {"notes": ["The remaining notes are on the crystal's structure and ground state.", "Another structure of this formula, one built by analogy with a form of BaMn₂O₄, in space group P2_1/m, lies 73 meV per atom below the crystal.", "In its magnetic order, a distortion shifts atoms by up to 0.01 Å, which is averaged out in the structure that is given.", "The crystal comes out as a metal with its U, which suits insulators: a U favours moments, and an order of charges or orbitals that would open a gap can be missed."]}, "run_times": {"this_property": ["Our DFT code, r²SCAN+U single point with Bader charges (28 atoms, 256 k-points, spin-polarised): 2.2 min on 16 vCPUs (Intel Xeon)."]}}